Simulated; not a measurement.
{"formula": "SrNiAuP", "space_group": "P4/nmm", "property": "Bader charges", "method": {"name": "r²SCAN, with Bader's analysis of the density", "program": "our DFT code", "known_error": "In our tests on over 100 crystals, our DFT code's and VASP's mean charges of an element differed by 0.01 e in the median, and by about 0.3 e at most, in perchlorates, where our DFT code's match a calculation with all the electrons."}, "notes": ["A Bader charge is not an oxidation state: in a salt it's usually smaller, and in an alloy it also counts how the atoms share the space.", "Our own script averages the atoms' charges, and gives any maximum of the density on a bond between two like atoms of a non-metal or metalloid to those atoms.", "Electrons between the atoms, as in an electride, count as an atom's unless the density has a maximum there.", "The values leave out spin–orbit coupling."], "values": {"mean_charges_e": {"Sr": 1.4, "Ni": 0.08, "Au": -0.52, "P": -0.96}, "mean_basin_volumes_Å3": {"Sr": 18.7, "Ni": 12.1, "Au": 26.4, "P": 22.8}}, "structure": {"origin_choice": 2, "cell": {"a": 3.871, "c": 10.669}, "sites": [["Sr", "2c", 0.25, 0.25, 0.2514], ["Ni", "2a", 0.75, 0.25, 0], ["Au", "2b", 0.75, 0.25, 0.5], ["P", "2c", 0.25, 0.25, 0.892]], "relaxed_in": "r²SCAN", "starting_structure": "a calculated one from the Alexandria database"}, "ground_state": {"method": "r²SCAN", "program": "our DFT code", "energy_above_hull_meV_per_atom": 73, "magnetic_order": "none"}, "run_times": {"this_property": ["Our DFT code, r²SCAN single point with Bader charges (8 atoms, 588 k-points): 19 s on 4 vCPUs (AMD EPYC)."]}}